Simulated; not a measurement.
{"formula": "V2AuGa", "space_group": "P4/nmm", "property": "electric field gradients and quadrupole couplings", "method": {"name": "r²SCAN", "program": "dft", "known_error": "These runs use the DFT code's usual PAW data, as the ground state did."}, "notes": ["The gradients are for atoms at rest. Vzz is the tensor's principal value of largest size. A coupling is the size of eQVzz/h, for the isotope's tabulated quadrupole moment Q (Stone, IAEA, INDC(NDS)-0833, 2021). A site's number counts its element's sites in the structure's order.", "Spin–orbit coupling is left out, which can move the gradients at and beside Au. In our tests it moved some heavy elements' by next to nothing, and Bi's in Bi₂Se₃ by over half.", "The gradients are those of the magnetic state, whose order, uneven filling of the orbitals or slight distortion can give a site a gradient or an asymmetry that the structure's symmetry forbids. Where it makes a site's atoms differ, the largest is given. An NQR line leaves out the hyperfine field of that order, which would split it.", "The remaining notes are on the crystal's structure and ground state.", "r²SCAN can give a metal moments that are too large, or that the real one lacks, and can choose the wrong order.", "r²SCAN's large moments on V made several metals' volumes over 5% too large in our tests."], "caution": "Some of these results are doubtful; see the notes after them.", "structure": {"origin_choice": 2, "cell": {"a": 3.306, "c": 11.2}, "sites": [["V", "2c", 0.25, 0.25, 0.0621], ["V", "2c", 0.25, 0.25, 0.3012], ["Au", "2c", 0.25, 0.25, 0.5729], ["Ga", "2c", 0.25, 0.25, 0.8237]], "relaxed_in": "r²SCAN", "starting_structure": "a calculated one from the Alexandria database"}, "values": {"sites": {"V1": {"Vzz_1e21_V_per_m2": -2.65, "asymmetry": 0.0, "isotope": "51V", "quadrupole_coupling_size_MHz": 3.33, "highest_NQR_line_MHz": 0.714}, "V2": {"Vzz_1e21_V_per_m2": -0.81, "asymmetry": 0.0, "isotope": "51V", "quadrupole_coupling_size_MHz": 1.02, "highest_NQR_line_MHz": 0.219}, "Au": {"Vzz_1e21_V_per_m2": -5.86, "asymmetry": 0.0, "Vzz_axis": "along c (along its bonds to Ga and V)", "isotope": "197Au", "quadrupole_coupling_size_MHz": 77.5, "highest_NQR_line_MHz": 38.8}, "Ga": {"Vzz_1e21_V_per_m2": -1.68, "asymmetry": 0.0, "isotope": "69Ga", "quadrupole_coupling_size_MHz": 6.95, "highest_NQR_line_MHz": 3.47}}}, "ground_state": {"method": "r²SCAN", "program": "dft", "energy_above_hull_meV_per_atom": 54, "magnetic_order": "antiferromagnetic"}, "notes_on_the_results": {"notes": ["By Löwdin's projections in the DFT code, Au's d orbitals hold 9.64 electrons, and dxy + dx²−y² − (dxz + dyz)/2 − dz² is +0.04, with z along the axis of Vzz. These counts move charge from anions to cations, so they compare only between sites with like neighbours, and to about 0.03 electron. A positive imbalance makes Vzz more positive, but uneven p orbitals, which aren't counted, often outweigh it.", "The gradient at Au is less sure than the known error says. Those of linear gold(I) were 11 to 38% too small, and those of square-planar gold(III) up to 1.9 mm/s off, most of all where the measured one is near zero.", "At V1, V2 and Ga, a coarser mesh of k-points may change the gradient by up to a quarter, or by 0.04 × 10²¹ V/m² where it is small.", "The remaining notes are on the crystal's structure and ground state.", "The crystal's relaxation moved far from the starting structure."]}, "run_times": {"this_property": ["r²SCAN single point with electric field gradients (8 atoms, 3,240 k-points, spin-polarised): 46 s on 16 vCPUs (AMD EPYC).", "r²SCAN single point with electric field gradients on a coarser k-mesh as a check (8 atoms, 1,536 k-points, spin-polarised): 2.7 min on 4 vCPUs (Intel Xeon).", "r²SCAN single point (8 atoms, 726 k-points, spin-polarised): 3.9 min on 4 vCPUs (Intel Xeon).", "Together these used 38 vCPU-minutes."]}}